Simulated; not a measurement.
{"formula": "EuPaAs2", "space_group": "R-3m", "property": "plasma frequency and Fermi velocity", "method": {"name": "r²SCAN+rVV10", "program": "The DFT code and BoltzTraP2 26.3.1", "known_error": "In our tests on 28 metals, its plasma frequencies missed the measured ones by 13% in the median and were mostly too high, most of all in the magnets Fe and FeSn, at 1.7 and 2.6 times the measured."}, "notes": ["BoltzTraP2 interpolated the bands from 299 irreducible k-points. The sums over the Fermi surface are at 300 K, without spin–orbit coupling. The plasma frequency is Drude's, unscreened. All electrons are taken to have one mean free path λ, which isn't calculated. Correlations that make electrons heavier are left out.", "In reality an actinide's 5f bands are much changed by spin–orbit coupling and by correlation, which are left out, so these figures are only a rough guide wherever those bands reach the Fermi level.", "These are the figures of the magnetic order that is given, and can change much with that order.", "The remaining notes are on the crystal's structure and ground state.", "Few compounds of Pa have been made, so a missing competing phase is likelier than usual.", "r²SCAN can make the volume of a compound of divalent Eu 5% too small.", "A partly filled 5f shell has several states in r²SCAN, and a calculation can end in one that is up to 0.1 eV per atom above the lowest, with another gap and another ranking of the magnetic orders. In our tests, r²SCAN's volumes for metals with moments on uranium, plutonium or americium ran from 6% too small to 15% too large.", "The ground state's moments on protactinium are the spins alone, without the orbital moments that spin–orbit coupling brings. The real moments on protactinium, and their order, may be quite different, and in many such metals they vanish.", "r²SCAN+rVV10 can give a metal moments that are too large, or that the real one lacks, and can choose the wrong order."], "caution": "Some of these results are doubtful; see the notes after them.", "values": {"plasma_frequency_eV": 1.28, "rms_fermi_velocity_1e5_m_per_s": 1.36, "resistivity_times_mean_free_path_1e-16_ohm_m2": 44.8, "lowest_plasma_frequency_eV": 1.05, "highest_plasma_frequency_eV": 1.38, "resistivity_times_mean_free_path_along_best_axis_1e-16_ohm_m2": 38.9, "resistivity_times_mean_free_path_along_worst_axis_1e-16_ohm_m2": 63.8}, "structure": {"cell": {"a": 4.178, "c": 20.694}, "sites": [["Eu", "3a", 0, 0, 0], ["Pa", "3b", 0, 0, 0.5], ["As", "6c", 0, 0, 0.2441]], "relaxed_in": "r²SCAN+rVV10", "starting_structure": "a calculated one from the Alexandria database"}, "ground_state": {"method": "r²SCAN+rVV10", "program": "dft", "energy_above_hull_meV_per_atom": 3, "magnetic_order": "antiferromagnetic", "kind_of_order_is_decided_in_this_method": false}, "notes_on_the_results": {"notes": ["The plasma frequency is 1.38 eV in the ab plane and 1.05 along c, with a root mean square of 1.28. On their own k-mesh, these sums have 0.88 states per eV and atom at the Fermi level.", "The resistivity times λ is 38.9 × 10⁻¹⁶ Ω m² in the ab plane and 63.8 along c, with a harmonic mean of 44.8.", "r²SCAN+rVV10 puts europium's filled 4f states too high, so the real crystal may be a semiconductor, with no Fermi surface.", "The remaining notes are on the crystal's structure and ground state.", "The magnetic order is undecided, since the lowest states are too close to rank with confidence.", "r²SCAN puts europium's filled 4f states too high, which often closes a gap. In that functional the crystal's electrons nearly fill whole bands, so the real one may well be a semiconductor. DFT can miss strong correlation in the 5f bands of protactinium, so the real states at the Fermi level may be quite different.", "Spin–orbit coupling takes the ground state's density of states at the Fermi level from 0.93 to 1.26 per eV per atom. So large a change may come from a sharp peak, and is then unreliable."]}, "run_times": {"this_property": ["r²SCAN+rVV10 single point with band energies, 5 runs (8 atoms, 1,024 k-points, spin-polarised): from 43 s (bands at 49 k-points) to 2.7 min (bands at 299 k-points) on 16 vCPUs (Intel Xeon), summing to 7.5 min.", "BoltzTraP2, band interpolation and Boltzmann transport, 3 runs (8 atoms, 26 bands): from 6 s (49 irreducible k-points) to 7 s (299 irreducible k-points) on 4 vCPUs (Intel Xeon), summing to 19 s.", "Together these used 2.0 vCPU-hours."]}}